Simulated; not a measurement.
{"fragment": "MoO", "formula": "MoO", "covered_by": "Si*, 21 in the cell, or 16.9 a nm²", "face": "tetragonal MoSi₂(112)", "about": "Part of a network of reactions for the thermal atomic layer deposition of MoSi2 on itself. The slab was cut from the crystal at rev-vdW-DF2's lattice (a = 3.215, c = 7.867 Å), and is 8.3 Å thick, with its lowest 57% of atoms held and Si outermost. In rev-vdW-DF2 it had the lowest surface energy of 19 endings of 9 low-index faces that aren't polar, each in its smallest cell, at chemical potentials midway between those of the film's equilibria with its two neighbouring solids. In rev-vdW-DF2's tests of this slab with Cl, CO and an adatom, a finer k-mesh than the energies' moved an energy of adsorption by up to 0.02 eV (1.8%), a wider cell (where the site was the same) by 0.03 eV (2.3%), and more held layers by 0.09 eV (7.4%), where the percentages are of those energies' mean size. Its outer atoms shift off their symmetric places, in patterns that lie within 0.02 eV a cell of one another. The film is taken to be this form of the crystal, though it may grow in another, or be amorphous.", "method": "Plane-wave PAW DFT in our DFT code. rev-vdW-DF2 made the structures and vibrations, from starts that learned potentials proposed, and r²SCAN+rVV10, optB88-vdW and RPBE are single points on those structures. optB88-vdW is close kin to rev-vdW-DF2, so their agreement shows little. RPBE has no dispersion, so it binds large fragments too weakly, to the slab and to each other. A star marks what is adsorbed. Energies are electronic, with no zero-point energy unless they say so. PET-MAD ran with D3 dispersion. The slab is Mo24Si60, with its lowest 48 atoms held, in a cell of 1.24 nm² by 25 Å, with a dipole correction. Its k-mesh is 2×2 shifted for structures and 3×3 for energies, which are extrapolated from a Gaussian smearing of 0.2 eV. Each energy had a search for lower electronic states. rev-vdW-DF2's also tested for a magnet, and the other methods have spin only where it found one. In a bond or a structure the slab's atoms are marked (s) and the layer's (l), and z is from the slab's highest atom under the layer alone. Atoms count as bonded within 1.22 times the sum of their covalent radii plus 0.1 Å, and hollows of different stacking aren't told apart. Wavenumbers are with the slab held still, so by the reduced mass the stretch of a bond to one of its atoms is too low, by up to about half where that atom is much the lighter. The layer is held still too, so the stretch of a heavy atom's bond to one of its light atoms can be several times too low. The layer serves as the surface. Its atoms stay near their places in the lowest arrangement found in which all touch the slab, and none of the slab's moves by over about 1.8 Å. Each energy is taken against that layer alone. Whatever the equation names is added to the whole layer. Whether such a layer would form, or last at a process's temperature, isn't tested here.", "the_layer_alone_in_rev-vdW-DF2": {"copies_by_their_bonds": {"Si to 1 Si": 10, "Si to 1 Mo and 2 Si": 5, "Si to 1 Mo and 3 Si": 2, "no bond to the slab": 2, "Si to 1 Mo and 1 Si": 1, "Si to 1 Mo and 4 Si": 1}, "contacts_of_bonding_length_between_copies": {"Si–Si": 33}, "it_rebuilds_the_face": "It moves atoms of the slab by up to about 1.6 Å."}, "known_errors": ["Against 9 binding energies of H, O and small molecules on Ru, Rh and Ir, derived from measurements, the mean absolute error was 0.33 eV (29% of the mean size) in rev-vdW-DF2, 0.49 (43%) in r²SCAN+rVV10, 0.33 (29%) in optB88-vdW and 0.29 (25%) in RPBE. In rev-vdW-DF2, all of them were too strong. RPBE's error is mostly that of NH₃ and two alkanes, which it binds too weakly or not at all. In rev-vdW-DF2, 7 differences between them of over 0.2 eV (0.61 on average) were 25% off, and 100% had the right sign. So rev-vdW-DF2 missed our pass mark (0.2 eV and 25%, with differences under 50% off and 85% right in sign). Trends between faces are barely tested. No measured case had a halogen, a precursor or a large ligand, or was on Mo or a compound.", "In all 26 whole reactions that were checked against tabulated enthalpies (of metal halides, carbonyls and RuO₄), all four methods put the way from the gaseous precursor to the film too far uphill, by a mean 1.6 to 1.9 eV a molecule (47% to 57% of the mean size). Their spread doesn't show this error, and how it's shared among the steps is unknown.", "That check is of clean faces. Among spectators only two values were checked, water's binding among O on Ru and CO's barrier to burning among O on Rh (with 0.44 of a layer, against the measured 0.5), and the mean absolute error was 0.18 eV (20% of the mean size) in rev-vdW-DF2, 0.33 (37%) in r²SCAN+rVV10, 0.18 (21%) in optB88-vdW and 0.27 (30%) in RPBE. These are too few for a pass.", "A lower arrangement may exist. A fragment that is no step's reactant has seldom had such a start.", "Of 161 random states and tops on covered faces, a search twice as long from another seed found one lower by over 0.1 eV for 29 (18%), by 1.12 eV at most, and only a higher one for 25. It found one for 1 of the 2 that had none.", "In 14 random cases with no spin in the narrower cells, VASP's r²SCAN+rVV10 gave the saddles' heights over their two ends within 0.008 eV of this program's on average (1.0% of their mean size), and 0.04 eV at worst."], "search": "The learned potential PET-MAD relaxed 40 starts, and then 16 changes to the lowest. Another learned potential relaxed the lowest again, with more starts. DFT relaxed 2 of the proposed structures.", "reaction": "Mo(solid) + H2O(g) → MoO* + H2(g)", "its_energy_eV": {"covered": {"rev-vdW-DF2": -0.32, "r²SCAN+rVV10": -0.49, "optB88-vdW": -0.29, "RPBE": -0.12, "range": "0.37 eV, 121% of their mean size (0.20 eV without RPBE)", "signs": "agree"}, "clean": {"rev-vdW-DF2": -0.62, "r²SCAN+rVV10": -0.74, "optB88-vdW": -0.71, "RPBE": -0.55}}, "rise_from_the_clean_face_eV": {"rev-vdW-DF2": 0.31, "r²SCAN+rVV10": 0.24, "optB88-vdW": 0.42, "RPBE": 0.43, "range": "0.19 eV, 54% of their mean size (0.18 eV without RPBE)", "signs": "agree"}, "in_rev-vdW-DF2": {"bonded": "Mo to 8 Si; O to 1 Si", "bonded_on_the_clean_face": "Mo to 2 Mo and 5 Si; O to 1 Si", "bonds_to_the_slab_Å": {"Mo1–Si(l)": [2.45, 2.5, 2.52, 2.62, 2.84, 2.86], "Mo1–Si(s)": [2.62, 2.69], "O2–Si(l)": [1.65]}, "own_bonds_Å": {"Mo1–O2": 2.08}, "bader_charge_e": -0.83, "bader_charges_e": {"Mo1": 0.54, "O2": -1.37}, "work_function_eV": {"the_layer_alone": 4.64, "with_it": 4.65}, "structure_Å": "Mo1 0.00 0.00 1.54; O2 1.23 -0.78 3.02; Si(s) -0.92 -0.49 -0.87; Si(s) 1.56 -1.25 -0.25; Si(l) -0.05 2.36 0.65; Si(l) 2.35 -1.50 2.05; Si(l) -2.03 1.62 1.90; Si(l) -2.71 -0.32 0.70; Si(l) -0.51 -2.36 1.10; Si(l) 2.07 1.24 0.87"}, "doubts": ["Some of these results are doubtful; see the notes after them."], "notes_on_the_results": {"doubts": ["MoO* moves distant atoms of the slab or the layer by up to 0.52 Å, so its energy may include a change of the face itself."]}, "run_times": ["a search for a fragment's layers with the learned potential PET-MAD (113 atoms): 2,237 s on 16 vCPUs (AMD EPYC).", "anneals by molecular dynamics, and relaxations with a learned potential, and not DFT (105 atoms): 147 s on one shared H100.", "relaxations with a learned potential, and not DFT, 2 runs (105 to 107 atoms): 1 to 9 s each on one shared H100.", "rev-vdW-DF2 relaxation of a slab in our DFT code, 7 runs (105 to 107 atoms): 75 to 159 s each on 16 vCPUs (AMD EPYC, Intel Xeon).", "rev-vdW-DF2 single point on a slab in our DFT code, with a search for lower electronic states, 5 runs (105 to 107 atoms): 21 to 837 s each on 16 vCPUs (AMD EPYC, Intel Xeon).", "a search for a fragment's poses with the learned potential PET-MAD (107 atoms): 295 s on 16 vCPUs (AMD EPYC).", "r²SCAN+rVV10 single point on a slab in our DFT code, with a search for lower electronic states, 3 runs (105 to 107 atoms): 116 to 184 s each on 16 vCPUs (AMD EPYC, Intel Xeon).", "optB88-vdW single point on a slab in our DFT code, with a search for lower electronic states, 3 runs (105 to 107 atoms): 30 to 144 s each on 16 vCPUs (AMD EPYC, Intel Xeon).", "RPBE single point on a slab in our DFT code, with a search for lower electronic states, 3 runs (105 to 107 atoms): 24 to 97 s each on 16 vCPUs (AMD EPYC, Intel Xeon).", "rev-vdW-DF2 force constants of an adsorbate by finite differences in our DFT code (107 atoms): 225 s on 16 vCPUs (AMD EPYC)."]}